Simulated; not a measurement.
{"formula": "Au7Sn2Ge2", "space_group": "C2/m", "property": "Mössbauer parameters", "of": {"nucleus": "119Sn"}, "method": {"name": "r²SCAN", "program": "dft", "known_error": "In our tests its isomer shifts missed 27 measured ones by 0.12 mm/s on average, and its splittings were typically a quarter off, and too large for tin(II)."}, "notes": ["The parameters are for atoms at rest. Velocities are for the γ ray of 23.87 keV. The splitting has the sign of eQVzz, for the excited level's tabulated quadrupole moment Q of −132 mb (Stone, IAEA, INDC(NDS)-0833, 2021).", "The isomer shift is against CaSnO₃ or SnO₂, from the density at the nucleus by a straight line that is fitted to the measured shifts of 27 sites. How well it ranks similar crystals hasn't been tested.", "Spin–orbit coupling is left out, which can move the gradients at and beside Au and Sn. In our tests it moved some heavy elements' by next to nothing, and Bi's in Bi₂Se₃ by over half."], "structure": {"cell": {"a": 8.824, "b": 7.369, "c": 7.34, "beta": 108.5}, "sites": [["Au", "2a", 0, 0, 0], ["Au", "4i", 0.5003, 0, 0.704], ["Au", "8j", 0.2134, 0.1949, 0.2987], ["Sn", "4i", 0.2872, 0, 0.9259], ["Ge", "4h", 0, 0.1799, 0.5]], "relaxed_in": "r²SCAN", "starting_structure": "a calculated one from the Alexandria database"}, "values": {"sites": {"Sn": {"isomer_shift_mm_per_s": 2.46, "quadrupole_splitting_mm_per_s": 0.47, "Vzz_1e21_V_per_m2": -5.19, "asymmetry": 0.75, "Vzz_axis": "towards a neighbouring Au"}}}, "ground_state": {"method": "r²SCAN", "program": "dft", "energy_above_hull_meV_per_atom": 108, "magnetic_order": "none"}, "notes_on_the_results": {"notes": ["By Löwdin's projections, Sn's valence shell holds 1.71 s and 2.59 p electrons, of which the p orbital along the axis of Vzz holds 0.92 electrons, and the two across it 0.84 each on average. These counts move charge from anions to cations, so they compare only between sites with like neighbours, and to about 0.03 electron. In our tests an imbalance of under 0.2 electron followed the gradient poorly. In a few test crystals an s electron was worth about +3.6 mm/s of shift, and a p electron −0.4."]}, "run_times": {"this_property": ["r²SCAN single point with electric field gradients, 2 runs (11 atoms): 25 s (847 k-points) and 29 s (384 k-points) on 16 vCPUs (Intel Xeon).", "r²SCAN single point (11 atoms, 384 k-points): 15 s on 16 vCPUs (AMD EPYC).", "Together these used 18 vCPU-minutes."]}}